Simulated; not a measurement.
{"formula": "RbCaGaTe3", "space_group": "Cmcm", "property": "Bader charges", "method": {"name": "r²SCAN+rVV10, with Bader's analysis of the density", "program": "our DFT code", "known_error": "In our tests on over 100 crystals, our DFT code's and VASP's mean charges of an element differed by 0.01 e in the median, and by about 0.3 e at most, in perchlorates, where our DFT code's match a calculation with all the electrons."}, "notes": ["Sites are numbered by element in the order of the structure's list, and are given only where an element's atoms differ by 0.05 e or more.", "A Bader charge is not an oxidation state: in a salt it's usually smaller, and in an alloy it also counts how the atoms share the space.", "Our own script averages the atoms' charges, and gives any maximum of the density on a bond between two like atoms of a non-metal or metalloid to those atoms.", "The values leave out spin–orbit coupling.", "The remaining notes are on the crystal's structure and ground state.", "Without spin–orbit coupling, a narrow gap in r²SCAN+rVV10 of a compound of Sb, Te, Hg or Tl can be too wide as well as too narrow.", "With spin–orbit coupling a gap in r²SCAN+rVV10 is usually too narrow, so it needn't be nearer the real one than the gap without."], "values": {"mean_charges_e": {"Rb": 0.8, "Ca": 1.46, "Ga": 0.65, "Te": -0.97}, "charges_of_unlike_sites_e": {"Te1": -0.94, "Te2": -0.99}, "mean_basin_volumes_Å3": {"Rb": 29.7, "Ca": 14.5, "Ga": 17.9, "Te": 49.8}}, "structure": {"cell": {"a": 4.395, "b": 16.002, "c": 12.035}, "sites": [["Rb", "4c", 0, 0.2568, 0.25], ["Ca", "4a", 0, 0, 0], ["Ga", "4c", 0, 0.5471, 0.25], ["Te", "4c", 0, 0.9412, 0.25], ["Te", "8f", 0, 0.3676, 0.5679]], "relaxed_in": "r²SCAN+rVV10", "starting_structure": "a calculated one from the Open Quantum Materials Database"}, "ground_state": {"method": "r²SCAN+rVV10", "program": "our DFT code", "energy_above_hull_meV_per_atom": 34, "magnetic_order": "none"}, "run_times": {"this_property": ["Our DFT code, r²SCAN+rVV10 single point with Bader charges (12 atoms, 120 k-points): 67 s on 4 vCPUs (Intel Xeon)."]}}